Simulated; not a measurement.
{"formula": "SiN2", "space_group": "Pa-3", "property": "surface energy and band edges", "of": {"face": "(2 1 0)", "terminations": ["half a plane of N, with half a plane of Si at 0.19 Å, half a plane of N at 0.38 Å, half a plane of N at 0.61 Å, half a plane of Si at 1.18 Å, half a plane of N at 1.75 Å and N at 1.99 Å beneath it as cut", "half a plane of N, with half a plane of Si at 0.57 Å, half a plane of N at 1.14 Å, half a plane of N at 1.37 Å, half a plane of Si at 1.56 Å, half a plane of N at 1.75 Å and N at 1.99 Å beneath it as cut"]}, "method": {"name": "r²SCAN on a slab, with HSE06 for the band edges that are marked so", "program": "dft", "known_error": "In our tests on ten faces, ionisation energies were on average 0.4 eV off in HSE06 and 0.8 in r²SCAN, and up to 1.1 and 1.7 too low (MgO), and seven faces' affinities 0.3 and 0.4 eV off on average, and up to 0.9 and 1.2; the surface energy is untested."}, "notes": ["The band edges are the crystal's own, and leave out the face's states in the gap, which either side may hold.", "The cut isn't flat, but goes round some atoms.", "The cut breaks 27.2 Si–N (1.89 Å) bonds per nm², for the two new faces together.", "The slab's two sides differ, so its energy and stress are their means, and any pair of numbers is in the order of the terminations.", "The slab is bare and stoichiometric. A learned potential (PET-OMat) chose its cut and starting positions, from which r²SCAN relaxed it, with its middle held. A reconstruction may have been missed.", "The remaining notes are on the crystal's structure and ground state.", "The gap in r²SCAN is typically 20 to 30% too narrow, by our tests."], "caution": "Some of these results are doubtful; see the notes after them.", "structure": {"cell": {"a": 4.44}, "sites": [["Si", "4a", 0, 0, 0], ["N", "8c", 0.4043, 0.4043, 0.4043]], "relaxed_in": "r²SCAN", "starting_structure": "a calculated one from the Open Quantum Materials Database", "slab": {"atoms": 108, "thickness_A": 17.9, "surface_cell": {"a": 4.44, "b": 9.93, "gamma": 90.0}}}, "values": {"mean_surface_energy_J_per_m2": 3.68, "ionisation_energy_eV": [6.57, 7.89], "electron_affinity_eV": [0.82, 2.14], "ionisation_energy_hse06_eV": [7.11, 8.46], "electron_affinity_hse06_eV": [0.37, 1.73], "filled_surface_states_above_valence_top_eV": 1.8, "empty_surface_states_below_conduction_bottom_eV": 2.64, "mean_tensile_surface_stress_averaged_over_directions_N_per_m": 2.5, "outer_atoms_move_out_from_slab_middle_A": [{"N": -0.03}, {"N": 0.25}]}, "ground_state": {"method": "r²SCAN", "program": "dft", "energy_above_hull_meV_per_atom": 375, "magnetic_order": "none"}, "notes_on_the_results": {"notes": ["The slab has a gap of at most 1.4 eV, because its faces have states of their own or charge passes between them. Moments or a larger reconstruction could widen the gap and lower the energy.", "The face's states suggest that broken Si–N bonds are left dangling, and a face that rebonds can have a far lower energy and other band edges."]}, "run_times": {"this_property": ["The learned potential PET-OMat, first guess at the structure, which DFT may not use (12 atoms): 16 s on 4 vCPUs (AMD EPYC).", "The learned potential PET-OMat, screening and relaxations of candidate slabs, 3 runs (at most 128 atoms): from 56 s (1 face) to 5.0 min (9 faces) on 16 vCPUs, summing to 7.0 min.", "r²SCAN relaxation in a fixed cell, 6 runs (cell with vacuum): from 13 s (36 atoms, 16 k-points, 5 steps) to 80 s (108 atoms, 8 k-points, 10 steps) on 16 vCPUs, summing to 4.4 min.", "r²SCAN single point, 5 runs: from 7 s (12 atoms, 150 k-points) to 24 s (36 atoms, 25 k-points, cell with vacuum) on 4 vCPUs (AMD EPYC), summing to 62 s.", "r²SCAN single point, 8 runs (cell with vacuum): from 11 s (72 atoms, 6 k-points) to 59 s (108 atoms, 15 k-points) on 16 vCPUs (AMD EPYC), summing to 4.2 min.", "r²SCAN single point with band energies, 3 runs (cell with vacuum): from 58 s (60 atoms, 25 k-points, bands at 39 k-points) to 2.1 min (108 atoms, 15 k-points, bands at 26 k-points) on 16 vCPUs (AMD EPYC), summing to 4.7 min.", "r²SCAN single point with band energies, 2 runs (12 atoms, bands at 1 k-point): 5 s (54 k-points) and 5 s (5×5×5 k-mesh) on 4 vCPUs (AMD EPYC).", "HSE06 single point with band energies (12 atoms, 54 k-points, bands at 4 k-points): 5 s on 16 vCPUs (AMD EPYC).", "HSE06 single point, 3 runs (cell with vacuum): from 67 s (36 atoms, 9 k-points) to 10 min (72 atoms, 6 k-points) on 16 vCPUs (AMD EPYC), summing to 20 min.", "Together these used 11 vCPU-hours.", "These runs were for 3 cuts of its faces together."]}}